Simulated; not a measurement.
{"formula": "In2Te3", "space_group": "R-3m", "property": "Seebeck coefficient against doping and temperature", "of": {"carriers": "holes"}, "method": {"name": "Boltzmann equation at a constant relaxation time, on HSE06's bands with spin–orbit coupling, as our own script fitted them to its levels and r²SCAN's", "program": "The DFT code and BoltzTraP2 26.3.1", "known_error": "In our tests on five undoped semimetals at 300 K, it had the wrong sign in two, and missed the measured coefficients by 8 to 79 μV/K, while it gave another, Fe₂VAl, a false gap of about 1 eV. In later tests with the DFT code on ScAs and WSi₂, whose bands overlap by over 1 eV, it had the right signs, and missed their small coefficients by up to 7 μV/K. Our only test on a doped crystal whose bands overlap by over 0.1 eV in r²SCAN was Cu₃SbSe₄, which is really a semiconductor, and there it missed measured coefficients by up to 370 μV/K. Our checks add no k-points between the lines that a note describes, so a value can occasionally be off by several times what they show, above all where many bands cross near an edge, as in a supercell."}, "notes": ["Each mass is that of one parabolic band with as many holes and the same conductivity or Seebeck coefficient. Those are of the holes alone, and count the undoped crystal's own among them.", "The values without an axis are for grains of all orientations side by side.", "While one sign of carrier conducts, the coefficient depends on how the relaxation time changes with energy, and not on its length. The second set of values has scattering in proportion to the density of states, which in doped crystals missed measurements by more, nearly always falling short, and sometimes had the wrong sign. Among undoped semimetals it had the measured sign in CoSi, NbP, NbAs, TaAs and ScAs, but on r²SCAN's bands not in Fe₂VAl.", "Doping only moves the Fermi level in the static crystal's bands, which is crude at 10²¹ per cm³. Phonon drag and polarons are left out, and whether the crystal can be so doped or so heated isn't calculated.", "The remaining notes are on the crystal's structure and ground state.", "A real form can lie above another if it is made at high pressure or temperature. DFT can also misrank two forms, as r²SCAN puts rutile above anatase, and hcp Co above bcc."], "caution": "Some of these results are doubtful; see the notes after them.", "values": {"net_doping_per_cm3": [1e+18, 1e+19, 1e+20, 1e+21], "seebeck_coefficient_microvolt_per_K": {"300 K": [8, 8, 8, 2], "600 K": [11, 11, 11, 6], "900 K": [8, 8, 9, 10]}, "seebeck_coefficient_with_scattering_by_density_of_states_microvolt_per_K": {"300 K": [10, 10, 10, -5], "600 K": [4, 4, 5, -8], "900 K": [-9, -9, -8, -15]}, "seebeck_coefficient_by_axis_microvolt_per_K": {"a": {"300 K": [-2, -1, -1, 2], "600 K": [-8, -8, -6, 5], "900 K": [-17, -17, -14, 6]}, "c": {"300 K": [18, 18, 17, 2], "600 K": [30, 30, 28, 7], "900 K": [36, 36, 34, 13]}}, "conductivity_over_relaxation_time_1e18_per_ohm_m_s": {"300 K": [110, 110, 110, 130], "600 K": [110, 110, 120, 130], "900 K": [120, 120, 120, 120]}, "conductivity_over_relaxation_time_by_axis_1e18_per_ohm_m_s": {"a": {"300 K": [83, 83, 83, 85], "600 K": [86, 86, 85, 86], "900 K": [90, 90, 90, 88]}, "c": {"300 K": [170, 170, 180, 210], "600 K": [170, 170, 170, 210], "900 K": [160, 160, 170, 200]}}, "undoped_seebeck_coefficient_microvolt_per_K": {"300 K": 8, "600 K": 11, "900 K": 8}, "undoped_seebeck_coefficient_with_scattering_by_density_of_states_microvolt_per_K": {"300 K": 10, "600 K": 4, "900 K": -9}, "undoped_seebeck_coefficient_by_axis_microvolt_per_K": {"a": {"300 K": -2, "600 K": -8, "900 K": -17}, "c": {"300 K": 18, "600 K": 30, "900 K": 36}}, "undoped_conductivity_over_relaxation_time_1e18_per_ohm_m_s": {"300 K": 110, "600 K": 110, "900 K": 120}, "undoped_conductivity_over_relaxation_time_by_axis_1e18_per_ohm_m_s": {"a": {"300 K": 83, "600 K": 86, "900 K": 90}, "c": {"300 K": 170, "600 K": 170, "900 K": 160}}, "undoped_carriers_of_each_sign_per_cm3": {"300 K": 6.4e+20, "600 K": 6.6e+20, "900 K": 7e+20}, "fermi_level_below_the_valence_band_top_eV": {"300 K": [0.16, 0.16, 0.17, 0.32], "600 K": [0.16, 0.16, 0.17, 0.31], "900 K": [0.16, 0.16, 0.17, 0.3]}, "conductivity_mass_in_electron_masses": {"300 K": [0.45, 0.45, 0.45, 0.52], "600 K": [0.46, 0.46, 0.47, 0.54], "900 K": [0.49, 0.49, 0.5, 0.57]}, "seebeck_mass_in_electron_masses": {"300 K": [1.2, 1.1, 1.1, 0.72], "600 K": [1.1, 1.1, 1.0, 0.79], "900 K": [1.0, 1.0, 1.0, 0.88]}, "highest_power_factor_over_relaxation_time_1e10_W_per_m_K2_s": {"300 K": null, "600 K": 1.4, "900 K": 1.3}, "doping_at_that_power_factor_per_cm3": {"300 K": null, "600 K": 2e+20, "900 K": 6e+20}, "seebeck_coefficient_at_that_power_factor_microvolt_per_K": {"300 K": null, "600 K": 11, "900 K": 11}, "overlap_of_these_bands_eV": 0.7}, "structure": {"cell": {"a": 4.265, "c": 29.464}, "sites": [["In", "6c", 0, 0, 0.3998], ["Te", "3a", 0, 0, 0], ["Te", "6c", 0, 0, 0.2163]], "relaxed_in": "r²SCAN+rVV10", "starting_structure": "a calculated one from the Materials Project"}, "ground_state": {"method": "r²SCAN+rVV10", "program": "dft", "energy_above_hull_meV_per_atom": 50, "magnetic_order": "none"}, "notes_on_the_results": {"notes": ["The bands are r²SCAN's, corrected by a fit to HSE06's own levels at 54 k-points. Near the edges the fit misses a point that is left out of it by about 7 meV, on average.", "The bands have an overlap of 0.70 eV. A narrow gap or an overlap can change much with the method, and these results with it. HSE06 was made self-consistent on a thin k-mesh, which can widen a narrow gap by about 0.05 eV.", "Within 0.3 eV of their top, the valence bands have maxima at a point near k = (0.14, 0, 0.2) (one valley). Here k is in the reciprocal axes of the conventional cell. Valleys with a barrier of under 15 meV between them count as one. Where two bands cross, the interpolation can make the crossing look like a valley.", "The sums count the calculated bands' states within 1.2 eV of the band edges, with BoltzTraP2's limit on the Fermi function's argument (fd._FD_XMAX) set to 60. For the second set, our script finds the mean squared velocity at each energy in bins of 0.005 meV, on up to eight randomly shifted k-meshes.", "BoltzTraP2 interpolated the bands from 3,976 k-points that symmetry leaves distinct, and misses further points near the edges by about 2 meV. The crystal's lattice planes lie up to 9.8 Å apart, so each k-point near a band edge was put on a line of 16 across the zone, at right angles to those planes. As a check, the sums were repeated with lines of half as many, and with a Fourier series that is smoother from one line to the next, and on a coarser mesh of the interpolated bands, each time with other random shifts. That changes the given tables of Seebeck coefficients and conductivities by 1% or less, with a coefficient's size taken as at least 86 μV/K and at most 500. Any that it changes by over 5%, or doesn't give, is null, as is an axis's coefficient wherever its conductivity is. So is any mass or power factor that rests on one, or itself changes by over 10%, or whose best doping isn't settled.", "If the real crystal has a gap, even HSE06 may leave it too narrow or closed, since the structure was relaxed without one, which can move the bonds that set it.", "The undoped crystal's own electrons and holes change the coefficient by 10 μV/K or more up to 10²¹ per cm³ at 300 K, up to 10²¹ at 600 K and up to 10²¹ at 900 K, and the second set's often at heavier doping and lower temperature too. Those values hang on the overlap, and on giving electrons and holes the same relaxation time.", "The undoped values hang on the overlap, and the coefficient above all on the assumption that electrons and holes have the same relaxation time. At 900 K the two sets disagree even in its sign, so the bands alone don't settle it.", "The highest power factor is sought among the dopings of 10¹⁷ to 10²¹ per cm³ that give the coefficient the carriers' own sign, and leave the Fermi level within 0.5 eV of the overlap. At 600 and 900 K its coefficient is under 100 μV/K in size, so the carriers' own conduction of heat would leave a poor thermoelectric.", "The remaining notes are on the crystal's structure and ground state.", "The crystal lies 50 meV per atom above another structure of this formula, one from our own calculations in space group Cc."]}, "run_times": {"this_property": ["r²SCAN single point, 2 runs (5 atoms): 6 s (64 k-points) and 12 s (722 k-points) on 4 vCPUs.", "r²SCAN single point with band energies, 3 runs (5 atoms, 392 k-points): from 9 s (bands at 11 k-points) to 17 s (bands at 180 k-points) on 4 vCPUs (AMD EPYC), summing to 36 s.", "r²SCAN single point with band energies (5 atoms, 392 k-points, bands at 543 k-points): 10 s on 16 vCPUs (AMD EPYC).", "r²SCAN+SOC single point with band energies, 28 runs (5 atoms, 432 k-points): from 7 s (bands at 4 k-points) to 38 s (bands at 190 k-points) on 16 vCPUs, summing to 11 min.", "Gaussian-process model of a hybrid's correction to the bands, 3 runs: 2 to 3 s each on 4 vCPUs (AMD EPYC), summing to 8 s.", "HSE06+SOC single point with band energies, 2 runs (5 atoms, 32 k-points, light settings): 4.7 min (bands at 20 k-points) and 6.3 min (bands at 26 k-points) on 16 vCPUs (AMD EPYC).", "BoltzTraP2, band interpolation and Boltzmann transport, 3 runs (5 atoms, 9 bands): from 2.6 min (2,835 irreducible k-points) to 5.6 min (3,976 irreducible k-points) on 16 vCPUs, summing to 13 min.", "BoltzTraP2, band interpolation and Boltzmann transport (5 atoms, 9 bands, 3,976 irreducible k-points): 2.7 min on 4 vCPUs (AMD EPYC).", "BoltzTraP2, band interpolation and search for valleys (5 atoms, 9 bands, 765 irreducible k-points): 40 s on 4 vCPUs (AMD EPYC).", "Together these used 9.7 vCPU-hours."]}}